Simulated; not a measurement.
{"formula": "SrRhGe3", "space_group": "I4mm", "property": "surface energy and work function", "of": {"face": "(0 0 1)", "terminations": ["half a plane of Sr, with Ge at 0.92 Å beneath it as cut", "half a plane of Sr, with Rh at 1.51 Å beneath it as cut"]}, "method": {"name": "r²SCAN on a slab", "program": "dft", "known_error": "In our r²SCAN tests, work functions were 0.2 eV too low on average and up to 0.7 (37 faces of 16 crystals), and five elements' mean surface energies within 21% of measurement; compounds' are untested."}, "notes": ["The surface stress is rough: in our test on one face of a metal, it went from 0.8 to 1.9 N/m with the mesh and the thickness.", "The cut leaves half of one plane on each side, and a face that ends in a whole plane can have very different values.", "The cut breaks 30.2 Sr–Ge (3.28 to 3.40 Å), 12.6 Sr–Rh (3.49 to 3.56 Å) and 5.0 Rh–Ge (2.43 Å) bonds per nm², for the two new faces together.", "The slab's two sides differ, so its energy and stress are their means, and any pair of numbers is in the order of the terminations.", "The slab is bare and stoichiometric. A learned potential (PET-OMat) chose its cut and starting positions, from which r²SCAN relaxed it, with its middle held. A reconstruction may have been missed, and no other thickness was tried."], "values": {"mean_surface_energy_J_per_m2": 1.19, "work_function_eV": [2.6, 2.2], "mean_tensile_surface_stress_averaged_over_directions_N_per_m": 0.7, "outer_atoms_move_out_from_slab_middle_A": [{"Sr": -0.19}, {"Sr": -0.33}]}, "structure": {"cell": {"a": 4.454, "c": 10.135}, "sites": [["Sr", "2a", 0, 0, 0], ["Rh", "2a", 0, 0, 0.351], ["Ge", "2a", 0, 0, 0.5904], ["Ge", "4b", 0, 0.5, 0.2468]], "relaxed_in": "r²SCAN", "starting_structure": "a calculated one from the Open Quantum Materials Database", "slab": {"atoms": 30, "thickness_A": 15.2, "surface_cell": {"a": 6.3, "b": 6.3, "gamma": 90.0}}}, "ground_state": {"method": "r²SCAN", "program": "dft", "energy_above_hull_meV_per_atom": 0, "magnetic_order": "none"}, "notes_on_the_results": {"notes": ["Another cut of this face gives 1.19 J/m², as the mean of its two sides."]}, "run_times": {"this_property": ["The learned potential PET-OMat, first guess at the structure, which DFT may not use (5 atoms): 9 s on 4 vCPUs (AMD EPYC).", "The learned potential PET-OMat, screening and relaxations of candidate slabs, 3 runs (at most 112 atoms): from 28 s (1 face) to 2.5 min (12 faces) on 16 vCPUs (Intel Xeon), summing to 3.5 min.", "r²SCAN relaxation in a fixed cell, 5 runs (cell with vacuum): from 14 s (15 atoms, 81 k-points, 4 steps) to 3.2 min (40 atoms, 35 k-points, 5 steps) on 16 vCPUs (AMD EPYC), summing to 6.5 min.", "r²SCAN single point, 6 runs: from 26 s (10 atoms, 1,053 k-points) to 3.6 min (40 atoms, 70 k-points, cell with vacuum) on 16 vCPUs (AMD EPYC), summing to 8.9 min.", "r²SCAN single point, 4 runs: from 24 s (5 atoms, 13×13×13 k-mesh) to 85 s (5 atoms, 2,704 k-points) on 4 vCPUs (AMD EPYC), summing to 4.1 min.", "Together these used 5.3 vCPU-hours.", "These runs were for 5 cuts of its faces together."]}}